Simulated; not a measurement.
{"formula": "EuTmCuS3", "space_group": "Cmcm", "property": "phonon spectrum", "method": {"name": "harmonic phonons by finite displacements in r²SCAN", "program": "Our DFT code for the forces and phonopy 4.13 for the interpolation, with our own scripts for the force constants and sums", "known_error": "In our tests of r²SCAN, 11 of 136 crystals with a measured structure had an imaginary mode, and in 7 crystals whose lowest mode was at 20i to 73i cm⁻¹, VASP's lay within 9 cm⁻¹ of it."}, "notes": ["The force constants are from frozen waves at 6 distinct wavevectors, on a superlattice that is at least 7 Å across. The softest waves were calculated again with more k-points.", "The zone's boundary is listed only where a wave doubles the cell.", "The dispersion's lines are in the reciprocal axes of the conventional cell, and run from Γ up to the wave that doubles the primitive cell. A point with * is interpolated, which is least sure for the lowest branches, and can make a real mode imaginary. On a superlattice under 10 Å across, a low mode with * can be off by half or more, as one was in our test of HfVGe. Without the LO–TO splitting, its longitudinal modes may be too low at ζ = 0, and any interpolated point is less sure.", "A negative frequency is an imaginary one.", "Wavevectors q are in the reciprocal axes of the conventional cell. After ≡ comes the shortest equivalent one.", "Our tests of these vibrations against measurement had no crystal with a partly filled 4f shell in the core.", "The remaining notes are on the crystal's structure and ground state.", "Tm is calculated as trivalent, with its 4f electrons held in the core, so their moment and levels are left out. Its PAW file is pslibrary's, regenerated with an added f projector that was set by agreement with VASP.", "r²SCAN can make the volume of a compound of divalent Eu 5% too small. Tm's empty 4f level may really lie below the conduction band, and narrow the gap.", "r²SCAN puts europium's filled 4f states too high, so the real gap may be much wider than r²SCAN's.", "r²SCAN can choose the wrong magnetic order, or give one to a crystal that really has none."], "caution": "Some of these results are doubtful; see the notes after them.", "structure": {"cell": {"a": 3.875, "b": 12.784, "c": 10.035}, "sites": [["Eu", "4c", 0, 0.2502, 0.25], ["Tm", "4a", 0, 0, 0], ["Cu", "4c", 0, 0.5265, 0.25], ["S", "4c", 0, 0.9222, 0.25], ["S", "8f", 0, 0.3627, 0.568]], "relaxed_in": "r²SCAN", "starting_structure": "a calculated one from the Materials Project"}, "values": {"has_imaginary_modes": true, "most_imaginary_frequency_cm-1": -21, "most_imaginary_at": "q = (1, 0, 0) ≡ (0, 1, 0)", "highest_frequency_cm-1": 305, "optical_frequencies_at_gamma_cm-1": [47, 59, 66, 68, 69, 83, 95, 95, 96, 108, 113, 114, 115, 115, 129, 198, 198, 204, 224, 224, 233, 239, 241, 246, 254, 257, 268, 270, 274, 279, 282, 304, 305], "frequencies_at_zone_boundary_cm-1": {"q = (1, 0, 0) ≡ (0, 1, 0)": [-21, 49, 52, 56, 69, 70, 70, 70, 81, 87, 92, 96, 106, 107, 107, 112, 119, 141, 202, 204, 207, 219, 220, 231, 239, 242, 246, 254, 258, 258, 281, 282, 289, 292, 297, 305], "q = (0, 0, 1/2)": [20, 20, 40, 40, 59, 59, 80, 80, 87, 87, 95, 95, 105, 105, 113, 113, 124, 124, 198, 198, 224, 224, 230, 230, 249, 249, 256, 256, 257, 257, 268, 268, 287, 287, 303, 303], "q = (1, 0, 1/2) ≡ (0, 1, 1/2)": [38, 38, 63, 63, 70, 70, 71, 71, 88, 88, 92, 92, 94, 94, 111, 111, 130, 130, 202, 202, 220, 220, 225, 225, 240, 240, 253, 253, 256, 256, 281, 281, 291, 291, 301, 301], "q = (1/2, 1/2, 0)": [49, 49, 74, 77, 78, 80, 89, 98, 103, 104, 104, 106, 107, 108, 122, 126, 127, 142, 220, 221, 230, 238, 242, 249, 250, 251, 252, 261, 265, 267, 271, 276, 287, 299, 303, 304], "q = (1/2, 1/2, 1/2)": [50, 50, 77, 77, 81, 81, 99, 99, 102, 102, 104, 104, 105, 105, 121, 121, 136, 136, 219, 219, 233, 233, 245, 245, 252, 252, 262, 262, 266, 266, 270, 270, 295, 295, 301, 301]}, "dispersion_cm-1": {"(ζ, 0, 0)": {"ζ = 0": [0, 0, 0, 47, 59, 66, 68, 69, 83, 95, 95, 96, 108, 113, 114, 115, 115, 129, 197, 198, 204, 224, 224, 233, 239, 241, 246, 254, 257, 268, 270, 274, 279, 282, 304, 305], "ζ = 1/2*": [49, 49, 74, 74, 81, 81, 89, 98, 100, 103, 106, 106, 107, 109, 117, 126, 135, 138, 220, 221, 230, 238, 243, 246, 250, 251, 255, 258, 267, 269, 269, 273, 288, 299, 303, 303], "ζ = 1": [-21, 49, 52, 56, 69, 70, 70, 70, 81, 87, 92, 96, 106, 107, 107, 112, 119, 141, 202, 204, 207, 219, 220, 231, 239, 242, 246, 254, 258, 258, 281, 282, 289, 292, 297, 305]}, "(0, ζ, 0)": {"ζ = 0": [0, 0, 0, 47, 59, 66, 68, 69, 83, 95, 95, 96, 108, 113, 114, 115, 115, 129, 197, 198, 204, 224, 224, 233, 239, 241, 246, 254, 257, 268, 270, 274, 279, 282, 304, 305], "ζ = 1/2*": [-13, 35, 47, 52, 55, 67, 67, 69, 79, 94, 96, 100, 101, 111, 111, 114, 117, 135, 200, 200, 206, 222, 222, 232, 242, 244, 251, 254, 256, 258, 265, 281, 286, 286, 304, 305], "ζ = 1": [-21, 49, 52, 56, 69, 70, 70, 70, 81, 87, 92, 96, 106, 107, 107, 112, 119, 141, 202, 204, 207, 219, 220, 231, 239, 242, 246, 254, 258, 258, 281, 282, 289, 292, 297, 305]}, "(0, 0, ζ)": {"ζ = 0": [0, 0, 0, 47, 59, 66, 68, 69, 83, 95, 95, 96, 108, 113, 114, 115, 115, 129, 197, 198, 204, 224, 224, 233, 239, 241, 246, 254, 257, 268, 270, 274, 279, 282, 304, 305], "ζ = 1/6*": [-4, 14, 23, 47, 59, 59, 71, 73, 83, 95, 96, 97, 108, 109, 114, 114, 117, 128, 197, 198, 212, 224, 224, 233, 241, 241, 249, 254, 257, 265, 266, 279, 279, 283, 304, 305], "ζ = 1/4*": [-1, 21, 29, 48, 55, 60, 73, 75, 83, 95, 96, 99, 104, 108, 113, 114, 119, 128, 197, 198, 220, 224, 224, 232, 242, 243, 251, 255, 257, 263, 264, 278, 282, 285, 303, 305], "ζ = 1/2": [20, 20, 40, 40, 59, 59, 80, 80, 87, 87, 95, 95, 105, 105, 113, 113, 124, 124, 198, 198, 224, 224, 230, 230, 249, 249, 256, 256, 257, 257, 268, 268, 287, 287, 303, 303]}}, "density_of_states": {"bin_width_cm-1": 20, "percent_of_modes": [0, 1, 6, 9, 12, 16, 6, 0, 0, 0, 4, 10, 14, 10, 9, 3], "percent_imaginary": 0.1}, "mean_frequency_cm-1": null, "zero_point_energy_meV_per_atom": null, "vibrational_entropy_J_per_K_mol_atoms": null, "isochoric_heat_capacity_J_per_K_mol_atoms": null}, "ground_state": {"method": "r²SCAN", "program": "our DFT code", "energy_above_hull_meV_per_atom": 0, "magnetic_order_without_the_4f_moments_of_Tm": "ferromagnetic", "kind_of_order_is_decided_in_this_method": false}, "notes_on_the_results": {"notes": ["With so small a gap the electrons are smeared by 0.15 eV, as a metal's are, which can put some of them across it.", "The band gap in r²SCAN is too small for Born charges, so the LO–TO splitting is left out near Γ, and the top of each band of modes may be too low. So may the highest frequency, and any gap between the bands may be too wide or not be real.", "There are imaginary modes at 1 of the 6 wavevectors that were calculated. The lowest calculated mode is 21i cm⁻¹ at the zone-boundary point q = (1, 0, 0) ≡ (0, 1, 0). It has 45% of its kinetic energy on Eu, 31% on Tm and 17% on S, and moves the atoms mostly along c. Eu moves furthest. So the crystal would probably distort at 0 K, unless zero-point motion prevents it. Heat can make such a structure stable, which harmonic phonons can't show.", "The sums over the modes don't count as values, since they need every mode to be real. With every imaginary mode taken as a real one of the same size, the sums over the zone give a mean frequency of 173 cm⁻¹, a zero-point energy of 32.2 meV per atom, and at 298 K an entropy of 34.3 and a heat capacity of 23.2 J/(K·mol of atoms). The lowest gap in the spectrum runs from 142 to 197 cm⁻¹.", "The forces are those of its calculated ferromagnetic order at 0 K.", "The remaining notes are on the crystal's structure and ground state.", "The magnetic order is undecided, since the lowest states are too close to rank with confidence."]}, "run_times": {"this_property": ["Our DFT code, r²SCAN single point, 71 runs (spin-polarised): from 26 s (12 atoms, 320 k-points) to 6.3 min (24 atoms, 384 k-points) on 16 vCPUs (AMD EPYC), summing to 3.2 h.", "phonopy, phonon spectrum and thermal properties from given force constants (12 atoms): 2 s on 4 vCPUs (AMD EPYC).", "phonopy, phonon density of states from given force constants (12 atoms): 2 s on 4 vCPUs (AMD EPYC).", "phonopy, phonon dispersion from given force constants (12 atoms): 3 s on 4 vCPUs (AMD EPYC).", "Together these used 51 vCPU-hours."]}}